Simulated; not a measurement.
{"formula": "Tb2CuGe4O12", "space_group": "P-1", "property": "effective masses", "method": {"name": "r²SCAN without spin–orbit coupling or phonons, as the bare bands' conductivity masses, averaged over each edge's carriers at 300 K", "program": "Our DFT code and BoltzTraP2 26.3.1", "known_error": "We have no test on magnets or on bands as narrow as its electrons' and holes', whose masses depend strongly on the functional, and whose real carriers often hop as small polarons."}, "notes": ["A carrier's mass is the harmonic mean over directions.", "The distance to the next band is the least at one k-point, among the states within 0.1 eV of the edge.", "Real 4f levels, which are left out, can lie within the gap, and then take the place of a band edge.", "The moments are held in their order, which a real crystal may have lost at 300 K. Another order, even of nearly the same energy, can halve or double a heavy mass.", "Values are capped at 50 mₑ. A heavier mass is only rough, and the interpolation's noise can make it far too light.", "The remaining notes are on the crystal's structure and ground state.", "Tb is calculated as trivalent, with its 4f electrons held in the core, so their moment and levels are left out. Its PAW file is pslibrary's, regenerated with an added f projector that was set by agreement with VASP.", "Tb's filled 4f level can really lie above the anions' bands, and narrow the gap greatly.", "r²SCAN can choose the wrong magnetic order, or give one to a crystal that really has none."], "caution": "Some of these results are doubtful; see the notes after them.", "values": {"electron_mass_mₑ": 29, "electron_masses_by_direction_mₑ": {"at 29° from the normal to the bc plane": 13, "at 11° from [10−1]": 41, "at 11° from b": "over 50"}, "electron_density_of_states_mass_mₑ": 14, "effective_density_of_conduction_states_at_300_K_per_cm3": 1.3e+21, "distance_to_the_next_conduction_band_of_its_spin_eV": 1.36, "hole_mass_mₑ": 11, "hole_masses_by_direction_mₑ": {"at 16° from [1−11]": 5.1, "at 20° from [11−1]": 16, "at 18° from b": "over 50"}, "hole_density_of_states_mass_mₑ": 10, "effective_density_of_valence_states_at_300_K_per_cm3": 8.5e+20, "distance_to_the_next_valence_band_of_its_spin_eV": 0.15}, "structure": {"cell": {"a": 4.919, "b": 7.232, "c": 7.943, "alpha": 66.4, "beta": 87.1, "gamma": 77.28}, "sites": [["Tb", "2i", 0.0481, 0.7685, 0.4533], ["Cu", "1a", 0, 0, 0], ["Ge", "2i", 0.4208, 0.3829, 0.7961], ["Ge", "2i", 0.4608, 0.1677, 0.2218], ["O", "2i", 0.2192, 0.4214, 0.608], ["O", "2i", 0.2293, 0.0653, 0.3875], ["O", "2i", 0.2474, 1.0058, 0.7985], ["O", "2i", 0.2522, 0.7736, 0.1905], ["O", "2i", 0.2659, 0.3053, 0.0103], ["O", "2i", 0.4157, 0.6546, 0.7148]], "relaxed_in": "r²SCAN", "starting_structure": "a measured one from the Crystallography Open Database"}, "ground_state": {"method": "r²SCAN", "program": "our DFT code", "energy_above_hull_meV_per_atom": 21, "magnetic_order_without_4f_moments": "antiferromagnetic", "kind_of_order_is_decided_in_this_method": false}, "notes_on_the_results": {"notes": ["Electrons: 13.1 mₑ at 29° from the normal to the bc plane, 41.0 at 11° from [10−1] and 300 at 11° from b, with a harmonic mean of 28.8. Their density-of-states mass, with all bands and valleys, is 13.7 mₑ. At the edge's own wavevector, the next band of its spin lies 2.69 eV higher. Among the states within 0.1 eV of the edge, that vertical distance falls to about 1.36 eV.", "Holes: 5.12 mₑ at 16° from [1−11], 15.6 at 20° from [11−1] and 70 at 18° from b, with a harmonic mean of 10.9. Their density-of-states mass, with all bands and valleys, is 10.5 mₑ. At the edge's own wavevector, the next band of its spin lies 0.27 eV lower. Among the states within 0.1 eV of the edge, that vertical distance falls to about 0.15 eV.", "The gap of these bands, 2.04 eV, is well under HSE06's, 4.43, but HSE06 can overstate the gaps of such compounds, so either may be the nearer.", "The magnetic cell is twice as large as the crystal's primitive cell. That folds the bands, so the next band can be the same one, brought from another wavevector.", "The remaining notes are on the crystal's structure and ground state.", "The magnetic order is undecided, since the lowest states are too close to rank with confidence.", "The gap depends on the order: in r²SCAN and on the same k-points, another state, with a net moment of 1.0 μB per formula unit, has a gap that is 0.10 eV narrower.", "Without a U, the gap in r²SCAN of a compound with moments on an open d shell can be several times too narrow."]}, "run_times": {"this_property": ["Our DFT code, r²SCAN single point with band energies, 5 runs (38 atoms, 80 k-points, spin-polarised): from 48 s (bands at 1 k-point) to 3.6 min (bands at 320 k-points) on 16 vCPUs (AMD EPYC), summing to 12 min.", "BoltzTraP2, band interpolation and Boltzmann transport (38 atoms, 10 bands, 324 irreducible k-points): 5 s on 4 vCPUs (AMD EPYC).", "Together these used 3.1 vCPU-hours."]}}